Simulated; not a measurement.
{"formula": "Mn2CoRu", "space_group": "Imm2", "property": "magnetic moments under pressure", "method": {"name": "r²SCAN, from cells of slightly less and more volume with the shape and atoms relaxed, at 0 K", "program": "dft", "known_error": "In our tests of r²SCAN on three strongly magnetic metals, the net moment's fall with pressure was within 12% of the measured one in two of them, but three times too small in YFe₂, and in 29 crystals whose d ln m/d ln V was 1 or more, another meta-GGA found no magnetic order in half, and typically differed by a factor of two in the rest."}, "notes": ["r²SCAN can give V, Cr or Mn moments that are too large, or that the real metal lacks, and may then make it far too soft. In one test, on ten metals in which a third or more of the atoms were of those elements and had at least 1 μB, three bulk moduli were 24 to 43% below the measured ones, and the rest within 18%.", "The remaining notes are on the crystal's structure and ground state.", "r²SCAN puts the magnetic metals Cr, Fe and Co too low in energy beside many of their compounds, so one that has been made can seem unstable, most of all where that element is among its competing phases.", "A non-collinear magnetic order, of which none was calculated, may be lower.", "r²SCAN can give a metal moments that are too large, or that the real one lacks, and can choose the wrong order.", "r²SCAN's large moments on Mn made several metals' volumes over 5% too large in our tests."], "structure": {"cell": {"a": 3.065, "b": 4.126, "c": 8.222}, "sites": [["Mn", "2a", 0, 0, 0], ["Mn", "2b", 0, 0.5, 0.2426], ["Co", "2a", 0, 0, 0.4987], ["Ru", "2b", 0, 0.5, 0.757]], "relaxed_in": "r²SCAN", "starting_structure": "a calculated one from the Alexandria database"}, "values": {"log_moment_slope_with_log_volume": 0.7, "hydrostatic_bulk_modulus_GPa": 155}, "ground_state": {"method": "r²SCAN", "program": "dft", "energy_above_hull_meV_per_atom": 65, "magnetic_order": "antiferromagnetic"}, "notes_on_the_results": {"notes": ["With 2% less and more volume (steps of 0.02 in ln V), and the shape and atoms relaxed, in the same magnetic order, the pressure changes by +3.27 and −2.93 GPa, which is a bulk modulus of 155 GPa. Each 1% of volume changes a by 0.34%, b by 0.32% and c by 0.34%.", "The integral of the spin density's size, which is 2.46 μB per atom, changes by −1.41% when squeezed and by +1.40% when stretched, so d ln m/d ln V is 0.70.", "The remaining notes are on the crystal's structure and ground state.", "The crystal's relaxation began in space group I-4m2 with 4 atoms in the primitive cell, and didn't keep that symmetry."]}, "run_times": {"this_property": ["r²SCAN relaxation in a fixed cell, 8 runs (8 atoms, 864 k-points, spin-polarised): from 20 s to 52 s (both of those: 2 steps) on 16 vCPUs (Intel Xeon), summing to 4.8 min."]}}